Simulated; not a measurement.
{"formula": "Mg6IrAu5", "space_group": "Cmmm", "property": "Mössbauer parameters", "of": {"nucleus": "197Au"}, "method": {"name": "r²SCAN", "program": "dft", "known_error": "Those of linear gold(I) were 11 to 38% too small, and those of square-planar gold(III) up to 1.9 mm/s off, most of all where the measured one is near zero."}, "notes": ["Spin–orbit coupling is left out, which can move the gradients at and beside Ir and Au. In our tests it moved some heavy elements' by next to nothing, and Bi's in Bi₂Se₃ by over half.", "The line was fitted to shifts from −1.47 to +2.45 mm/s, so one outside that range may be further off."], "caution": "Some of these results are doubtful; see the notes after them.", "structure": {"cell": {"a": 4.65, "b": 14.008, "c": 6.25}, "sites": [["Mg", "4k", 0, 0, 0.2432], ["Mg", "8n", 0, 0.3379, 0.2441], ["Ir", "2b", 0.5, 0, 0], ["Au", "2c", 0.5, 0, 0.5], ["Au", "4i", 0, 0.1652, 0], ["Au", "4j", 0, 0.171, 0.5]], "relaxed_in": "r²SCAN", "starting_structure": "a calculated one from the Alexandria database"}, "values": {"sites": {"Au1": {"isomer_shift_mm_per_s": null, "quadrupole_splitting_mm_per_s": -2.16, "Vzz_1e21_V_per_m2": -20.4, "asymmetry": 0.02, "Vzz_axis": "along c"}, "Au2": {"isomer_shift_mm_per_s": null, "quadrupole_splitting_mm_per_s": 0.33, "Vzz_1e21_V_per_m2": 2.9, "asymmetry": 0.65, "Vzz_axis": "along c"}, "Au3": {"isomer_shift_mm_per_s": null, "quadrupole_splitting_mm_per_s": -0.24}}}, "ground_state": {"method": "r²SCAN", "program": "dft", "energy_above_hull_meV_per_atom": 20, "magnetic_order": "none"}, "notes_on_the_results": {"notes": ["The parameters are for atoms at rest. Velocities are for the γ ray of 77.3 keV. The splitting has the sign of eQVzz, for the ground level's tabulated quadrupole moment Q of +547 mb (Stone, IAEA, INDC(NDS)-0833, 2021). A site's number counts its element's sites in the structure's order.", "At Au1 the isomer shift comes out as +3.87 mm/s.", "At Au1, a coarser mesh of k-points changes the quadrupole splitting by 0.14 mm/s.", "At Au2 the isomer shift comes out as +4.00 mm/s.", "At Au2, a coarser mesh of k-points changes the quadrupole splitting by 0.03 mm/s.", "At Au3 the isomer shift comes out as +4.58 mm/s.", "At Au3, a coarser mesh of k-points changes the quadrupole splitting by 0.11 mm/s.", "So its gradient, in 10²¹ V/m², isn't given as a value: Vzz = −2.22 along c (towards a neighbouring Au) and η = 0.25.", "By Löwdin's projections in the DFT code, Au1's d orbitals hold 9.81 electrons, and dxy + dx²−y² − (dxz + dyz)/2 − dz² is +0.03, with z along the axis of Vzz; Au2's d orbitals hold 9.83 electrons, and dxy + dx²−y² − (dxz + dyz)/2 − dz² is 0.00, with z along the axis of Vzz; Au3's d orbitals hold 9.83 electrons, and dxy + dx²−y² − (dxz + dyz)/2 − dz² is +0.01, with z along the axis of Vzz. These counts move charge from anions to cations, so they compare only between sites with like neighbours, and to about 0.03 electron. A positive imbalance makes Vzz more positive, but uneven p orbitals, which aren't counted, often outweigh it.", "The isomer shift is against a source in Pt, from the density at the nucleus by a straight line that is fitted to the measured shifts of 12 sites. It misses those by nearly a fifth of their range, so the shift isn't given as a value."]}, "run_times": {"this_property": ["r²SCAN single point with electric field gradients (12 atoms, 900 k-points): 2.2 min on 4 vCPUs (Intel Xeon).", "r²SCAN single point with electric field gradients on a coarser k-mesh as a check (12 atoms, 432 k-points): 60 s on 4 vCPUs (Intel Xeon).", "r²SCAN single point (12 atoms, 432 k-points): 49 s on 4 vCPUs (AMD EPYC).", "Together these used 16 vCPU-minutes."]}}